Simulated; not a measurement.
{"formula": "Sr2MgPt2In3", "space_group": "Cm", "property": "plasma frequency and Fermi velocity", "method": {"name": "r²SCAN", "program": "The DFT code and BoltzTraP2 26.3.1", "known_error": "In our tests on 28 metals, its plasma frequencies missed the measured ones by 13% in the median and were mostly too high, most of all in the magnets Fe and FeSn, at 1.7 and 2.6 times the measured."}, "notes": ["BoltzTraP2 interpolated the bands from 2062 irreducible k-points. The sums over the Fermi surface are at 300 K, without spin–orbit coupling. The plasma frequency is Drude's, unscreened. All electrons are taken to have one mean free path λ, which isn't calculated. Correlations that make electrons heavier are left out."], "values": {"plasma_frequency_eV": 3.73, "rms_fermi_velocity_1e5_m_per_s": 5.7, "resistivity_times_mean_free_path_1e-16_ohm_m2": 21.2, "lowest_plasma_frequency_eV": 3.06, "highest_plasma_frequency_eV": 4.37, "resistivity_times_mean_free_path_along_best_axis_1e-16_ohm_m2": 15.6, "resistivity_times_mean_free_path_along_worst_axis_1e-16_ohm_m2": 30.9}, "structure": {"cell": {"a": 10.935, "b": 4.453, "c": 8.061, "beta": 90.23}, "sites": [["Sr", "2a", 0, 0, 0], ["Sr", "2a", 0.1156, 0, 0.5006], ["Mg", "2a", 0.3901, 0, 0.3072], ["Pt", "2a", 0.2819, 0, 0.9984], ["Pt", "2a", 0.8356, 0, 0.4982], ["In", "2a", 0.4047, 0, 0.6914], ["In", "2a", 0.7127, 0, 0.1969], ["In", "2a", 0.7143, 0, 0.8056]], "relaxed_in": "r²SCAN", "starting_structure": "a calculated one from the Open Quantum Materials Database"}, "ground_state": {"method": "r²SCAN", "program": "dft", "energy_above_hull_meV_per_atom": 7, "magnetic_order": "none"}, "notes_on_the_results": {"notes": ["The plasma frequency is 4.37 eV along b, 3.67 at 13° from the normal to the ab plane and 3.06 at 13° from a, with a root mean square of 3.73. On their own k-mesh, these sums have 0.40 states per eV and atom at the Fermi level.", "The resistivity times λ is 15.6 × 10⁻¹⁶ Ω m² along b, 22.2 at 15° from the normal to the ab plane and 30.9 at 15° from a, with a harmonic mean of 21.2."]}, "run_times": {"this_property": ["r²SCAN single point with band energies, 8 runs (8 atoms, 240 k-points): from 16 s (bands at 124 k-points) to 42 s (bands at 1,031 k-points) on 16 vCPUs, summing to 4.1 min.", "BoltzTraP2, band interpolation and Boltzmann transport, 4 runs (8 atoms, 5 bands): from 7 s (282 irreducible k-points) to 27 s (2,062 irreducible k-points) on 4 vCPUs (AMD EPYC), summing to 49 s.", "Together these used 69 vCPU-minutes."]}}